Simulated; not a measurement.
{"formula": "Sn", "space_group": "Fd-3m", "property": "relaxed structure and ground state", "method": {"name": "r²SCAN", "program": "VASP 6.6.1", "in_general": "The crystal is relaxed with density functional theory in VASP, a plane-wave PAW code, using r²SCAN, a meta-GGA functional, with spin. DFT starts from a learned potential's guess (PET-MAD or PET-OMat) where that lies near the starting structure, and from the starting structure too where the guess goes far. A few collinear magnetic orders are tried wherever a moment survives, and the relaxation keeps the starting symmetry unless such an order lowers it. All this is at 0 K, for perfectly ordered crystals, without zero-point energy, spin–orbit coupling, a Hubbard U or long-range dispersion forces. VASP gives the energies, forces and stresses, and our own optimiser moves the atoms and the cell, with the stress corrected for the finite cutoff."}, "notes": ["Formation energy: 0.000 eV per atom, from grey Sn (space group Fd-3m).", "Grey tin, the reference for Sn, really lies about 0.02 eV per atom below white tin, the metal (Mehl et al., arXiv:2010.07168), and r²SCAN makes that 0.13. So a metal's formation energy can be about 0.1 eV too high for each Sn atom, as our fit to measured intermetallics also finds, with a wide scatter. That changes its energy above competing phases only as far as elemental Sn is one of those competing phases."], "values": {"volume_Å3_per_atom": 35.47, "density_g_per_cm3": 5.56, "formation_energy_eV_per_atom": 0.0, "cohesive_energy_eV_per_atom": 3.22, "band_gap_eV": 0.0, "magnetic_order": "none"}, "structure": {"origin_choice": 2, "cell": {"a": 6.572}, "sites": [["Sn", "8a", 0.125, 0.125, 0.125]], "relaxed_in": "r²SCAN", "starting_structure": "a measured one from the Crystallography Open Database", "before_relaxation": {"space_group": "Fd-3m", "origin_choice": 2, "cell": {"a": 6.491}, "sites": [["Sn", "8a", 0.125, 0.125, 0.125]]}}, "measured": ["Measured at an unlisted temperature: a = 6.491 Å (Wyckoff, Crystal Structures, volume 1, 1963; COD 9008568). The relaxed volume is 3.8% larger."], "notes_on_the_results": {"notes": ["Relaxed Sn: space group Fd-3m, 2 atoms in the primitive cell, 35.47 Å³ per atom, 5.56 g/cm³", "Neighbours: Sn has 4 Sn at 2.85 Å [tetrahedron].", "Magnetism: no moments survive from a start with parallel spins.", "Band gap (r²SCAN): none, or under 0.05 eV, as the valence and conduction bands touch or nearly do. The density of states at the Fermi level, averaged over about 0.1 eV, is under 0.02 per eV per atom."]}, "run_times": {"this_calculation": ["VASP, r²SCAN single point (2 atoms, 4×4×4 k-mesh, spin-polarised, light settings): 27 s on 4 vCPUs (AMD EPYC).", "The learned potential PET-OMat, finite-difference Hessian to precondition DFT's relaxation, 2 runs (2 atoms): 9 to 11 s each on 4 vCPUs (AMD EPYC).", "VASP, r²SCAN relaxation, 2 runs (2 atoms, 3 steps): 91 s (9×9×9 k-mesh) and 2.2 min (12×12×12 k-mesh) on 4 vCPUs (AMD EPYC).", "VASP, r²SCAN single point with band energies (2 atoms, 9×9×9 k-mesh, bands at 256 k-points): 1.9 min on 4 vCPUs (AMD EPYC).", "Together these used 26 vCPU-minutes."]}}